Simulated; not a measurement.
{"formula": "CdIn2Te3Se", "space_group": "P1", "property": "orbital make-up of the electronic states", "method": {"name": "r²SCAN+rVV10, with Löwdin's projections of the states", "program": "our DFT code", "known_error": "In our tests on 61 crystals, our DFT code and VASP agreed within 0.05 eV on a centre and 1 point on a share nine times in ten, but another choice of orbitals often changes a share by 10 to 60% of itself, and typically moves a centre by 0.1 eV, or by 0.3 for an early metal's d and 0.7 for a metal's p."}, "notes": ["Our DFT code projects the states on free atoms' orbitals, made orthogonal by Löwdin's method, and our own script averages over energy, so counts and shares are approximate.", "A shell's centre is the mean energy of the middle 80% of its filled states, over all its element's atoms, and its marks are the means around their 10% and 90% points. Its count includes its share of the bonds, so a formally empty shell has one too.", "In our tests against measurement (in arXiv:1505.05245 and arXiv:2007.11150), r²SCAN put the d states of Zn and Cd 1.6 to 3.2 eV too high.", "Energies are from the valence-band top, and states are counted down to −17 eV. A shell may have gaps between its marks, so its centre is a mean and needn't be a level. Weight in a distant band can pull a mark far out, and the centre too.", "The shares of the highest filled and the lowest empty state are means over any states that are degenerate with them. Those within 0.3 eV can differ, since a flatter band nearby can outweigh that state.", "The rest of the states lies in shells that aren't named, such as most elements' outer s, or in no orbital, as between the atoms. Most metals' empty p shells aren't projected on, so their neighbours' counts and shares take in part of that weight.", "These states are calculated without spin–orbit coupling, which would split In 5p, Se 4p and Te 5p.", "The remaining notes are on the crystal's structure and ground state.", "The gap in r²SCAN+rVV10 is typically 20 to 30% too narrow, by our tests.", "With spin–orbit coupling a gap in r²SCAN+rVV10 is usually too narrow, so it needn't be nearer the real one than the gap without."], "structure": {"cell": {"a": 6.197, "b": 6.219, "c": 7.49, "alpha": 114.33, "beta": 113.67, "gamma": 90.67}, "sites": [["Cd", "1a", 0, 0, 0], ["In", "1a", 0.5182, 0.5195, 1.0016], ["In", "1a", 0.7549, 0.2777, 0.5141], ["Te", "1a", 0.1463, 0.1066, 0.727], ["Te", "1a", 0.3756, 0.8733, 0.2839], ["Te", "1a", 0.9256, 0.4303, 0.2824], ["Se", "1a", 0.6097, 0.6412, 0.7395]], "relaxed_in": "r²SCAN+rVV10", "starting_structure": "a calculated one from the Open Quantum Materials Database"}, "values": {"filled_shells": {"Cd 4d": {"electrons_per_atom": 10.0, "centre_eV": -8.26, "lower_mark_eV": -8.4, "upper_mark_eV": -8.2}, "In 5s": {"electrons_per_atom": 1.1, "centre_eV": -5.86, "lower_mark_eV": -11.4, "upper_mark_eV": -3.7}, "In 5p": {"electrons_per_atom": 1.7, "centre_eV": null, "lower_mark_eV": null, "upper_mark_eV": -1.2}, "Te 5s": {"electrons_per_atom": 1.8, "centre_eV": -10.64, "lower_mark_eV": -11.3, "upper_mark_eV": -6.7}, "Te 5p": {"electrons_per_atom": 4.5, "centre_eV": -2.0, "lower_mark_eV": -4.7, "upper_mark_eV": -0.5}, "Se 4p": {"electrons_per_atom": 4.7, "centre_eV": -2.42, "lower_mark_eV": -5.0, "upper_mark_eV": -0.9}}, "shares_within_0.3_eV_of_the_valence_band_top_percent": {"Te 5p": 78, "Se 4p": 12, "In 5p": 4, "Te 5s": 2, "Cd 4d": 1, "the rest": 3}, "shares_within_0.3_eV_of_the_conduction_band_bottom_percent": {"In 5s": 31, "Te 5p": 26, "Te 5s": 10, "Se 4p": 9, "In 5p": 3, "the rest": 21}, "shares_of_the_highest_filled_state_percent": {"Te 5p": 77, "Se 4p": 16, "In 5p": 2, "Te 5s": 2, "Cd 4d": 1, "the rest": 2}, "shares_of_the_lowest_empty_state_percent": {"In 5s": 33, "Te 5p": 22, "Te 5s": 12, "Se 4p": 8, "In 5p": 1, "the rest": 24}}, "ground_state": {"method": "r²SCAN+rVV10", "program": "our DFT code", "energy_above_hull_meV_per_atom": 7, "magnetic_order": "none"}, "notes_on_the_results": {"notes": ["Part of In 5p lies far down, among the s bands, which pull its lower mark down to −11.4 eV, and can pull its centre too, which comes out at −4.41 eV, so neither is given as a value."]}, "run_times": {"this_property": ["Our DFT code, r²SCAN+rVV10 single point with density of states (7 atoms, 100 k-points, 900-point k-mesh for the density of states): 98 s on 16 vCPUs (Intel Xeon)."]}}